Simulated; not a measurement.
{"material": "amorphous SiO₂/largely crystalline HfO₂ with an oxide layer of 75% Mg and 25% La", "family": "dipole layers between amorphous silica and largely crystalline hafnia", "design": {"dopant": "La", "codopant": "Mg", "share": 75}, "added_cations_1e14_per_cm2": {"La": 1.81, "Mg": 5.44}, "method": "Learned potentials made this structure. NEP89 quenched the two films, and PET-MAD relaxed them, and then, with every mass set to 25 u, melted the middle of the stack at 5000 K, held it at 3200 K for 4.5 ps, cooled it to 1400 K in 9 ps and then to 100 K, and relaxed it. r²SCAN at 500 eV (PAW, Γ point, dipole correction) then relaxed it for up to 12 steps, towards 0.12 eV/Å. Atoms tagged 0 stayed where the potentials put them, and those tagged 2 moved as one body. The undoped stacks' and crystalline oxides' values were calculated beforehand in the DFT code, with the same PAW files. A threshold shift is the vacuum step of a blank, which is the same stack with a layer of HfO₂, less this stack's.", "check_against_measurements": "This method missed its check: for six elements, differences between mean shifts were 0.32 V off, where 0.25 was allowed and predicting no change gives 0.44. That supports a large change's direction, and not its size. The other quantities are unchecked.", "limits": "There is no silicon channel, gate metal or fixed charge, and the layer was put at the interface by hand. The potentials have no explicit long-range electrostatics. PET-MAD's energies favour large dipoles more than r²SCAN's do, so it probably exaggerates differences between layers. The slab's free faces can set its gap. The melt's height is fixed by an assumed volume for each oxide, which the added thickness mostly repeats.", "note": "This is one small glass. Its step scatters from glass to glass by 0.6 to 1.2 V, depending on the layer, so only the mean of many is a prediction. A state's shares are as the DFT code divides it among the atoms, and another division would give other shares.", "zero_of_the_shifts": "The blank only adds HfO₂ to HfO₂, which should shift nothing, yet its vacuum step lies 0.26 ± 0.05 V from that of the stack with no layer, for an unknown cause. So the zero of these shifts is unsure by about that much, and those from the blank were mostly more negative than the measured ones.", "threshold_shift_of_all_cells_V": {"mean": -0.414, "standard_error": 0.083, "cells": 127, "mean_from_the_stack_with_no_layer": -0.152}, "r2SCAN": {"vacuum_step_hafnia_less_silica_eV": -0.673, "slab_gap_eV": 3.619, "highest_filled_state_shares": {"O": 0.95, "Si": 0.0, "Hf": 0.05, "Mg": 0.0, "La": 0.0}, "lowest_empty_state_shares": {"O": 0.4, "Si": 0.0, "Hf": 0.59, "Mg": 0.0, "La": 0.0}, "threshold_shift_V": -1.002, "largest_force_left_eV_per_angstrom": 0.112, "dopants": {"La": {"effective_coordination_number": 6.22, "oxygen_bond_angstrom": 2.474, "share_of_its_oxygens_on_Si": 0.36, "share_of_its_oxygens_on_Hf": 0.64}, "Mg": {"effective_coordination_number": 3.92, "oxygen_bond_angstrom": 1.994, "share_of_its_oxygens_on_Si": 0.62, "share_of_its_oxygens_on_Hf": 0.48}}, "Si_O_Si_bridges": 42, "oxygens_on_one_Si": 12, "O_O_bonds": 0}, "structure_from_the_learned_potentials": {"cell_angstrom": [10.5, 10.5, 28.0], "elements": "O O O Si O O O Si Si Si O O O O Si O O O O O O O O O O Si Si O O O Si Si O Si O O Si O O O Si Si Si O Si O O Si O O O O O O O O Si O Si O O Si Si O Si O Si Si O Si O O O Hf O O Hf O O Hf O O O Hf O O Hf Hf Hf O O Hf Hf O O O Hf Hf O O O O O O O Hf O Hf Hf Hf O O O O O O O Hf O O Hf O O Hf O Hf O O O Hf Hf O Hf O O O O O O O O Hf Hf O O O O O Mg Mg Mg La Mg O Mg La O O O Mg O", "tags": "10011101101011011000001010011010111000100000101001110010001011000011011122122111111212222111221121222212211112121222111122112111111121211222212111111111111111111", "positions_angstrom": [[9.673, 6.498, 14.76], [8.244, 7.063, 5.162], [1.873, 1.411, 6.981], [4.27, 4.245, 12.127], [4.141, 5.928, 12.005], [2.498, 6.181, 10.089], [1.326, 9.439, 7.25], [8.116, 5.783, 11.339], [0.099, 3.019, 9.424], [7.905, 9.722, 8.457], [6.755, 9.066, 12.171], [9.821, 8.393, 6.44], [9.385, 6.682, 11.294], [9.879, 1.942, 13.394], [4.308, 3.884, 6.37], [2.361, 0.212, 12.36], [7.001, 9.936, 9.746], [9.495, 9.501, 8.787], [7.973, 9.884, 5.246], [5.726, 4.216, 5.647], [7.394, 2.097, 5.514], [3.8, 10.243, 7.475], [3.195, 3.754, 13.169], [7.485, 3.846, 7.563], [7.471, 5.526, 9.688], [7.238, 3.66, 5.95], [0.405, 1.994, 6.73], [1.744, 3.373, 9.402], [7.707, 2.123, 11.918], [1.698, 5.361, 7.717], [7.276, 3.355, 12.918], [2.68, 9.256, 8.098], [4.139, 3.909, 10.529], [3.078, 9.799, 11.221], [10.251, 2.224, 10.806], [7.784, 0.582, 7.576], [1.443, 4.853, 6.186], [3.001, 4.612, 5.676], [7.604, 0.048, 14.203], [8.394, 4.509, 5.172], [8.338, 4.94, 8.421], [3.43, 1.327, 7.37], [1.965, 6.646, 8.656], [0.536, 7.417, 8.713], [8.66, 7.772, 14.98], [4.382, 4.26, 7.974], [9.593, 4.288, 9.309], [0.031, 8.687, 7.843], [7.431, 8.528, 7.418], [2.448, 9.705, 9.686], [2.93, 8.258, 11.813], [7.328, 3.043, 14.479], [0.649, 3.451, 6.093], [0.347, 5.81, 5.383], [6.724, 6.34, 11.879], [4.195, 2.248, 6.283], [9.213, 5.822, 5.698], [9.158, 5.789, 7.325], [8.06, 9.721, 12.909], [9.852, 1.128, 5.85], [5.773, 3.859, 12.504], [9.252, 1.571, 11.947], [8.248, 0.815, 6.022], [3.086, 7.684, 8.037], [8.273, 8.459, 6.003], [10.147, 2.132, 8.126], [2.681, 6.685, 11.634], [3.408, 3.428, 9.176], [3.798, 1.894, 8.843], [5.91, 9.254, 10.745], [1.468, 6.219, 12.54], [8.38, 4.479, 12.335], [9.28, 0.937, 20.562], [5.357, 9.773, 21.263], [10.002, 0.986, 16.532], [4.083, 2.631, 22.461], [5.556, 6.094, 20.951], [7.283, 9.043, 19.83], [9.644, 7.73, 20.1], [3.134, 4.537, 18.576], [10.446, 2.239, 18.761], [9.256, 6.032, 17.929], [2.52, 2.545, 18.51], [2.976, 7.656, 22.207], [9.53, 9.776, 18.534], [1.188, 4.307, 20.768], [5.45, 2.561, 20.92], [7.91, 0.894, 22.099], [0.519, 6.303, 20.75], [4.247, 4.235, 16.826], [4.734, 1.277, 16.596], [8.824, 1.208, 18.25], [2.736, 4.31, 22.07], [3.537, 9.611, 22.656], [9.147, 3.967, 20.308], [6.563, 7.779, 17.364], [0.118, 2.505, 21.028], [2.468, 0.318, 14.409], [6.155, 8.042, 21.752], [7.005, 5.881, 22.448], [3.942, 4.214, 20.425], [6.47, 4.279, 20.544], [1.107, 7.533, 16.949], [8.87, 9.415, 22.061], [1.282, 8.252, 21.298], [5.367, 6.263, 16.776], [7.402, 6.476, 19.842], [3.7, 0.914, 18.281], [7.975, 4.785, 18.8], [8.131, 7.516, 21.622], [4.12, 9.877, 14.6], [9.279, 2.564, 22.58], [4.373, 9.576, 18.678], [1.605, 2.64, 22.633], [1.706, 6.065, 22.512], [1.26, 0.648, 21.092], [3.79, 7.657, 16.787], [8.187, 8.047, 18.468], [7.378, 1.165, 16.717], [4.667, 6.051, 18.731], [10.367, 9.744, 20.499], [4.01, 7.684, 20.549], [6.778, 4.776, 17.155], [6.064, 2.769, 17.1], [6.294, 10.451, 22.838], [3.077, 7.969, 18.644], [4.74, 6.045, 14.843], [7.65, 2.823, 18.498], [10.251, 3.742, 15.797], [0.241, 5.692, 16.474], [1.045, 2.454, 16.957], [7.073, 7.552, 14.826], [8.042, 4.207, 21.946], [1.817, 5.594, 15.132], [6.573, 0.832, 20.534], [2.049, 6.277, 19.329], [9.048, 8.574, 16.353], [6.804, 2.646, 22.429], [9.435, 5.94, 21.958], [3.96, 0.834, 20.585], [4.161, 5.922, 22.47], [0.572, 9.512, 16.98], [2.835, 1.03, 22.231], [5.132, 2.425, 18.82], [2.082, 0.482, 16.935], [9.053, 10.462, 11.838], [9.079, 8.569, 13.553], [5.305, 7.963, 10.07], [5.582, 6.165, 10.3], [10.321, 7.192, 12.846], [3.483, 4.528, 15.027], [5.947, 9.786, 15.909], [5.866, 6.826, 13.49], [4.647, 10.23, 11.116], [2.438, 7.519, 15.382], [0.725, 3.875, 13.644], [1.496, 9.288, 18.854], [1.38, 4.467, 17.566], [1.964, 2.286, 15.037], [8.61, 1.6, 15.034], [1.353, 9.274, 14.995]]}, "structure_after_r2SCAN": {"cell_angstrom": [10.5, 10.5, 28.0], "elements": "O O O Si O O O Si Si Si O O O O Si O O O O O O O O O O Si Si O O O Si Si O Si O O Si O O O Si Si Si O Si O O Si O O O O O O O O Si O Si O O Si Si O Si O Si Si O Si O O O Hf O O Hf O O Hf O O O Hf O O Hf Hf Hf O O Hf Hf O O O Hf Hf O O O O O O O Hf O Hf Hf Hf O O O O O O O Hf O O Hf O O Hf O Hf O O O Hf Hf O Hf O O O O O O O O Hf Hf O O O O O Mg Mg Mg La Mg O Mg La O O O Mg O", "tags": "10011101101011011000001010011010111000100000101001110010001011000011011122122111111212222111221121222212211112121222111122112111111121211222212111111111111111111", "positions_angstrom": [[9.723, 6.473, 14.577], [8.244, 7.063, 5.162], [1.873, 1.411, 6.981], [4.304, 4.289, 12.056], [4.166, 5.964, 11.92], [2.539, 6.152, 10.046], [1.326, 9.439, 7.25], [8.075, 5.731, 11.326], [0.106, 3.027, 9.414], [7.905, 9.722, 8.457], [6.695, 8.962, 12.086], [9.821, 8.393, 6.44], [9.354, 6.608, 11.222], [9.842, 1.884, 13.333], [4.308, 3.884, 6.37], [2.405, 0.281, 12.283], [6.983, 9.936, 9.722], [9.495, 9.501, 8.787], [7.973, 9.884, 5.246], [5.726, 4.216, 5.647], [7.394, 2.097, 5.514], [3.8, 10.243, 7.475], [3.135, 3.778, 12.954], [7.485, 3.846, 7.563], [7.448, 5.479, 9.665], [7.238, 3.66, 5.95], [0.405, 1.994, 6.73], [1.76, 3.377, 9.416], [7.664, 2.123, 11.903], [1.698, 5.361, 7.717], [7.243, 3.324, 12.939], [2.68, 9.256, 8.098], [4.25, 3.961, 10.45], [3.075, 9.822, 11.178], [10.223, 2.244, 10.79], [7.784, 0.582, 7.576], [1.443, 4.853, 6.186], [3.001, 4.612, 5.676], [7.558, -0.01, 14.059], [8.394, 4.509, 5.172], [8.338, 4.94, 8.421], [3.43, 1.327, 7.37], [1.965, 6.646, 8.656], [0.536, 7.417, 8.713], [8.682, 7.713, 14.813], [4.382, 4.26, 7.974], [9.61, 4.298, 9.29], [0.031, 8.687, 7.843], [7.431, 8.528, 7.418], [2.411, 9.722, 9.662], [2.948, 8.273, 11.754], [7.274, 2.938, 14.509], [0.649, 3.451, 6.093], [0.347, 5.81, 5.383], [6.67, 6.288, 11.796], [4.195, 2.248, 6.283], [9.213, 5.822, 5.698], [9.158, 5.789, 7.325], [8.011, 9.67, 12.777], [9.852, 1.128, 5.85], [5.74, 3.815, 12.554], [9.203, 1.551, 11.894], [8.248, 0.815, 6.022], [3.086, 7.684, 8.037], [8.273, 8.459, 6.003], [10.147, 2.132, 8.126], [2.708, 6.698, 11.576], [3.43, 3.434, 9.169], [3.798, 1.894, 8.843], [5.871, 9.211, 10.654], [1.454, 6.231, 12.404], [8.334, 4.462, 12.376], [9.509, 0.953, 20.258], [5.585, 9.79, 20.959], [10.124, 1.002, 16.316], [4.311, 2.647, 22.157], [5.784, 6.11, 20.647], [7.478, 9.106, 19.527], [9.864, 7.754, 19.814], [3.333, 4.564, 18.296], [10.632, 2.224, 18.521], [9.442, 6.064, 17.694], [2.691, 2.569, 18.248], [3.204, 7.673, 21.903], [9.757, 9.76, 18.269], [1.417, 4.323, 20.464], [5.678, 2.577, 20.616], [8.138, 0.91, 21.795], [0.747, 6.319, 20.446], [4.422, 4.255, 16.546], [4.834, 1.349, 16.232], [8.967, 1.179, 18.054], [2.964, 4.326, 21.766], [3.765, 9.628, 22.352], [9.342, 3.978, 19.996], [6.721, 7.729, 17.185], [0.346, 2.521, 20.724], [2.643, 0.334, 14.345], [6.384, 8.058, 21.448], [7.233, 5.898, 22.144], [4.171, 4.23, 20.121], [6.699, 4.296, 20.24], [1.312, 7.574, 16.696], [9.098, 9.431, 21.757], [1.51, 8.268, 20.994], [5.549, 6.237, 16.448], [7.615, 6.507, 19.564], [3.901, 0.997, 17.988], [8.141, 4.804, 18.497], [8.36, 7.532, 21.318], [4.188, 9.682, 14.391], [9.507, 2.58, 22.276], [4.598, 9.636, 18.259], [1.834, 2.656, 22.329], [1.935, 6.082, 22.208], [1.488, 0.664, 20.788], [4.005, 7.697, 16.497], [8.375, 8.053, 18.201], [7.472, 0.993, 16.593], [4.857, 6.068, 18.415], [10.596, 9.76, 20.195], [4.238, 7.7, 20.245], [6.959, 4.789, 16.847], [6.293, 2.757, 16.707], [6.522, 10.467, 22.534], [3.306, 8.002, 18.344], [4.737, 6.063, 14.573], [7.898, 2.865, 18.093], [10.365, 3.795, 15.617], [0.417, 5.744, 16.25], [1.166, 2.503, 16.732], [7.092, 7.446, 14.7], [8.271, 4.224, 21.642], [1.914, 5.634, 14.884], [6.802, 0.849, 20.23], [2.271, 6.315, 19.035], [9.138, 8.566, 16.125], [7.032, 2.663, 22.125], [9.663, 5.956, 21.654], [4.188, 0.851, 20.281], [4.39, 5.938, 22.166], [0.743, 9.532, 16.731], [3.064, 1.046, 21.927], [5.37, 2.421, 18.487], [2.248, 0.501, 16.607], [8.97, 10.452, 11.704], [9.041, 8.523, 13.38], [5.295, 7.929, 9.948], [5.557, 6.119, 10.189], [10.342, 7.204, 12.707], [3.504, 4.485, 14.831], [5.949, 9.69, 15.868], [5.797, 7.036, 13.286], [4.647, 10.214, 11.017], [2.647, 7.547, 15.086], [0.736, 3.857, 13.473], [1.75, 9.354, 18.566], [1.56, 4.501, 17.317], [2.094, 2.386, 14.847], [8.655, 1.415, 14.918], [1.434, 9.311, 14.743]]}, "run_times": ["melt and quench of 2 cells with the learned potential PET-MAD, 64 runs (161 atoms): 1,964 to 5,217 s each on 4 vCPUs (AMD EPYC, Intel Xeon).", "r²SCAN relaxation, 127 runs (161 atoms): 102 to 968 s each on 16 vCPUs (AMD EPYC, Intel Xeon).", "HSE06 single point, 4 runs (161 atoms): 380 to 702 s each on 16 vCPUs (AMD EPYC, Intel Xeon)."]}